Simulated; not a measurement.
{"formula": "Ca2YNbO6", "space_group": "P2_1/c", "property": "large polarons", "method": {"name": "r²SCAN, by Fröhlich's model and Feynman's solution of it, from the band masses, the Born charges and the vibrations at Γ", "program": "our DFT code", "known_error": "In our tests on six simple semiconductors and halides, the electrons' coupling lay within 20% of the value that follows from measurements in five (listed by Devreese, arXiv:cond-mat/0004497) and was half of it in CuCl (whose measured phonon we took from memory), and holes, edges of d or f bands and compounds of Pb, Bi or Po weren't tested."}, "notes": ["Masses are in electron masses, at the polar phonons' energy from each band edge, and α is the Fröhlich coupling. The model leaves out short-range forces, which can trap a carrier whatever its α.", "Here k is in the reciprocal vectors of the cell that is given.", "The remaining notes are on the crystal's structure and ground state.", "In a wide-gap oxide of Ti, V, Nb, Ta, Mo or W, the gap in r²SCAN is typically 0 to 15% below the measured edge of absorption, by our tests."], "structure": {"cell": {"a": 5.582, "b": 5.817, "c": 9.787, "beta": 124.66}, "sites": [["Ca", "4e", 0.2618, 0.0546, 0.7465], ["Y", "2a", 0, 0, 0], ["Nb", "2d", 0.5, 0, 0.5], ["O", "4e", 0.1531, 0.0489, 0.2666], ["O", "4e", 0.2655, 0.6835, 0.0548], ["O", "4e", 0.3877, 0.2148, 0.0663]], "relaxed_in": "r²SCAN", "starting_structure": "a calculated one from the Materials Project"}, "values": {"electron_frohlich_coupling": 3.16, "electron_polaron_binding_meV": 231, "electron_polaron_mass_m_e": 2.5, "hole_frohlich_coupling": 6.91, "hole_polaron_binding_meV": null, "hole_polaron_mass_m_e": null, "mean_longitudinal_polar_phonon_meV": 70}, "ground_state": {"method": "r²SCAN", "program": "our DFT code", "energy_above_hull_meV_per_atom": 10, "magnetic_order": "none"}, "notes_on_the_results": {"notes": ["ε∞ is 4.27 and ε₀ is 39.3, and 1/ε∞ − 1/ε₀, as a mean over directions, is 0.207. The longitudinal polar modes that screen most lie between 32 and 90 meV.", "Electrons, at Γ: the conductivity mass is 1.3, and α uses ⟨√m⟩² = 1.1. Summed over the polar modes, α is 3.16, and with a mean phonon of 70 meV the length √(ħ/2mω) is 7.0 Å. The polaron is bound by 231 meV, and its mass is 2.5. Another valley at the zone-boundary point k = (0.5, 0.5, −0.5), 0.11 eV further from the gap, is left out.", "Holes, at the zone-boundary point k = (0.5, 0, 0): the conductivity mass is 4.6, and α uses ⟨√m⟩² = 5.7. Summed over the polar modes, α is 6.91, and with a mean phonon of 71 meV the length √(ħ/2mω) is 3.1 Å. The polaron is bound by 569 meV, and its mass is 140. With the band's anisotropy, the coupling adds to the polaron's mass, to first order, as α = 10.61 would in a round band. By direction and band, the masses run from about 1.3 to 22 or more, so one mass stands for them only roughly. The polaron's binding and mass count as no value, since so strongly coupled a carrier may well trap itself and hop, which a large polaron's model doesn't describe. Many carriers would lie further from the edge than the band was followed, so the conductivity mass and the polaron's mass are rough. Another valley at Γ, 0.09 eV further from the gap, is left out. At 0.78 Å⁻¹ from this edge the band is still within 0.04 eV of it, so these carriers' values are rough.", "Each band within 0.12 eV of an edge is calculated out to 0.4 Å⁻¹ from it, and interpolated smoothly between the calculated directions. The conductivity mass is from the carriers' mean squared speed in those bands, by Boltzmann's weights. Their kT is set to two fifths of the phonons' energy, so that a parabolic band's current would be carried at that energy.", "For the coupling and the range of masses, a band is taken as a parabola in each direction, which understates α and the polaron's mass where it flattens further out. Where it doesn't reach the phonons' energy, the parabola is fitted where it comes nearest to that, and is rough. In the coupling, a split-off band counts by its Boltzmann factor at 300 K, or is left out if it's over 0.04 eV away and flat in some direction. A polaron's mass is the conductivity mass times the factor that Feynman's whole solution gives for the ellipsoid that best fits its band.", "The remaining notes are on the crystal's structure and ground state.", "An estimate puts this formula's other structure higher. It rests on a stored DFT result in VASP's r²SCAN, shifted by a fit to the scale of our DFT code's r²SCAN. Only the shift depends on a structure that a learned potential relaxed."]}, "run_times": {"this_property": ["Our DFT code, r²SCAN DFPT Γ-point phonons, permittivity and Born charges with their ground state (20 atoms, 36 k-points, further k-points of its own for the field's response): 58 s on 16 vCPUs (Intel Xeon).", "Our DFT code, r²SCAN single point with band energies, 2 runs (20 atoms, 36 k-points, bands at 105 k-points): 11 to 25 s each on 16 vCPUs.", "Our DFT code, r²SCAN single point with band energies, 5 runs (20 atoms, 36 k-points): from 9 s (bands at 5 k-points) to 17 s (bands at 20 k-points) on 4 vCPUs (Intel Xeon), summing to 66 s.", "Together these used 29 vCPU-minutes."]}}